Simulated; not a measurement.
{"formula": "Li2NbO3", "space_group": "Immm", "property": "relaxed structure and formation energy", "method": {"name": "r²SCAN", "program": "dft", "known_error": "On oxides and halides in our tests, it missed measured formation enthalpies by 0.07 eV per atom and volumes by 1% on average. Its competing phases and elements may have used any of our builds. Put on one zero, their energies agreed within 0.13 meV per atom in nine of ten, but about one magnetic run in fifty ended in another state."}, "notes": ["A learned potential took the relaxation's first steps, and DFT finished it. No distortion of lower symmetry was looked for, except any that an order of spins or orbitals brings, so the crystal may be unstable against one.", "The hull is built from a list of measured and predicted phases of these elements, in the same method. Most of those were relaxed by a learned potential and then loosely by DFT, which in a few left the potential's cell as it was.", "In our tests the cohesive energies of 22 transition metals missed by 0.4 eV per atom on average, and a compound carries its elements' errors in proportion.", "The states at the Fermi level are averaged over about 0.1 eV.", "A label such as O1 counts that element's sites, in the structure's order.", "The formation energy is relative to bcc Li, bcc Nb and O₂ molecules."], "structure": {"cell": {"a": 2.883, "b": 4.006, "c": 9.5}, "sites": [["Li", "4i", 0, 0, 0.3106], ["Nb", "2a", 0, 0, 0], ["O", "2d", 0.5, 0, 0.5], ["O", "4j", 0.5, 0, 0.1604]], "relaxed_in": "r²SCAN", "before_relaxation": {"source": "a calculated one from the Alexandria database", "space_group": "Immm", "cell": {"a": 2.927, "b": 4.062, "c": 9.646}, "sites": [["Li", "4i", 0, 0, 0.3115], ["Nb", "2a", 0, 0, 0], ["O", "2d", 0.5, 0, 0.5], ["O", "4j", 0.5, 0, 0.16]]}}, "values": {"formation_energy_eV_per_atom": -2.539, "energy_above_hull_meV_per_atom": 82, "cohesive_energy_eV_per_atom": 5.56, "band_gap_eV": 0.0, "states_at_fermi_level_per_eV_per_atom": 0.22, "unenhanced_sommerfeld_coefficient_mJ_per_K2_per_mol_of_atoms": 0.52, "density_g_per_cm3": 4.69, "volume_Å3_per_atom": 9.14, "magnetic_order": "none", "dimensions_of_bonding": 3, "is_polar": false, "nearest_neighbours_Å": {"Nb–O": 2.0, "Li–O": 2.02}, "neighbours": {"Li": "6 O (2 at 2.02, 2 at 2.03 and 2 at 2.31 Å) [LiO₆ octahedron, uneven bonds, angles 77 to 96°]", "Nb": "6 O (2 at 2.00 and 4 at 2.10 Å) [NbO₆ octahedron, angles 87 to 93°]", "O1": "2 Nb at 2.00 Å (180° apart) and 4 Li at 2.31 Å", "O2": "4 Li (2 at 2.02 and 2 at 2.03 Å) and 2 Nb at 2.10 Å"}, "shortest_distances_of_other_pairs_Å": {"Li–Li": 2.72, "Nb–Nb": 2.88, "Li–Nb": 2.95}, "lowest_mixture_of_other_formulas": [{"formula": "Li3NbO4", "space_group": "I-43m", "share_of_atoms": 0.667, "formation_energy_eV_per_atom": -2.628, "structure_is_from": "the Materials Project"}, {"formula": "LiNbO2", "space_group": "P6_3/mmc", "share_of_atoms": 0.333, "formation_energy_eV_per_atom": -2.607, "structure_is_from": "the Materials Project"}], "energy_above_that_mixture_meV_per_atom": 82}, "notes_on_the_results": {"notes": ["Through its 6 O, Li shares edges with 7 Li and 5 Nb, and corners with 4 Li (Li–O–Li 164 to 180°) and 2 Nb. Through its 6 O, Nb shares edges with 10 Li and 2 Nb, and corners with 4 Li and 2 Nb (Nb–O–Nb 180°).", "Another structure of this formula, one from the Materials Project in space group C2/c, lies 28 meV per atom above the crystal.", "No lower state came from starting with parallel or opposed spins. The relaxation ended with a net 0.05 μB in its cell of 6 atoms, which counts as only a trace, so the final run had no spin."]}, "run_times": {"relaxation_and_ground_state": ["The learned potential PET-MAD, first guess at the structure, which DFT may not use (6 atoms): 11 s on 4 vCPUs (Intel Xeon).", "r²SCAN single point, 11 runs: from 5 s (6 atoms, 320 k-points, light settings) to 10 s (6 atoms, 1,728 k-points) on 4 vCPUs (AMD EPYC), summing to 77 s.", "r²SCAN single point, 2 runs (12 atoms, 240 k-points, spin-polarised, light settings): 4 to 5 s each on 16 vCPUs (AMD EPYC).", "r²SCAN relaxation, 3 runs (6 atoms, 6 steps): from 7 s to 8 s (both of those: 800 k-points, spin-polarised) on 16 vCPUs (AMD EPYC), summing to 22 s.", "r²SCAN single point with band energies (6 atoms, 960 k-points, bands at 598 k-points): 8 s on 16 vCPUs (AMD EPYC).", "Together these used 16 vCPU-minutes."]}}